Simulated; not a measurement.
{"material": "Immm Ti₃B₄(001) on Pm-3m ZrRu(110)", "family": "joints between two conductors", "design": {"substrate": "ZrRu", "film": "Ti3B4", "fit": 1}, "method": "One abrupt interface between two stoichiometric slabs in vacuum, at 0 K, with the film strained to the substrate. Indices are on the axes of each space group's standard setting. Each crystal was relaxed beforehand in r²SCAN+rVV10 in VASP. The learned potential PET-MAD ranked its faces and endings, and with D3 chose the arrangement, and but for magnetic metals and some other magnets set the film's thinning and inner displacements and each slab's far face, which DFT holds as they are. r²SCAN+rVV10 in our DFT code (PAW, 480 eV, dipole correction) relaxed up to 6 Å on each side of the interface, and the same atoms of each slab alone, for up to three pairs of endings. The values are those of the pair with the highest work of separation less the cost of its two cuts, which is the potential's less what the bare slabs gain in DFT.", "check_against_measurements": {"summary": "The works were compared with published values for 30 pairs. The 6 pairs of solid elements, whose values rest on estimated surface energies, were 0.27 J/m² off (root mean square), but the 24 of a metal on a carbide, nitride or boride, mostly measured as liquid drops and then raised by 28% (the median by which the solid metals' calculated surface energies exceed their liquids' measured surface tensions), were 1.3 J/m² too high on average, and their differences hardly beat predicting none (1.15 against 1.26 J/m²). The work functions of 41 faces, nearly all of elements, were 0.31 eV off, and 0.11 eV too low on average. Works between other compounds, and the distance, are unchecked. About a fifth of the library was added after this comparison: most of its magnets, ordered alloys and semimetals, every crystal of over 24 atoms, and those with Pr, Nd or a noble gas.", "properties": {"work of separation": {"bar": "missed, with an error in a change of 1.18 J/m², against a bar of 0.45 and 1.44 for predicting no change", "least_change_taken_as_resolved": "1.45 J/m²"}, "contact potential": {"bar": "missed, with an error in a change of 0.41 eV, against a bar of 0.30 and 0.82 for predicting no change", "least_change_taken_as_resolved": "0.45 eV"}}}, "warnings": ["Nothing tests how far the two crystals would react in time, or whether this interface could be grown. Other faces, endings or oxygen contents can give very different values."], "substrate": {"formula": "ZrRu", "space_group": "Pm-3m", "lattice_lengths_A": [3.254, 3.254, 3.254], "face": "(110)", "cells_in_the_ending": 1, "outer_planes_before_relaxing": "ZrRu, ZrRu at 2.3 Å", "on_the_relaxed_bare_face": "each element's outermost atom lies at a depth of 0.0 Å for Zr and 0.2 Å for Ru", "bare_work_function_eV": 4.3}, "film": {"formula": "Ti3B4", "space_group": "Immm", "lattice_lengths_A": [3.033, 3.254, 13.715], "face": "(001)", "cells_in_the_ending": 1, "outer_planes_before_relaxing": "Ti, B at 0.7 Å, B at 1.7 Å, Ti at 2.5 Å", "on_the_relaxed_bare_face": "each element's outermost atom lies at a depth of 0.0 Å for Ti and 0.7 Å for B", "note": "The lattice lengths are the unstrained crystal's, and the bare levels the strained film's.", "bare_work_function_eV": 3.79}, "fit": "3 cells of Ti₃B₄(001) on 2 of ZrRu(110), with [010] along [001], in 30.0 Å² and 62 atoms; the film is strained by +1.1% and +0.0% in the plane and +0.0% along its normal", "values": {"work_of_separation_J_per_m2": 3.68, "shortest_distance_across_A": 2.48, "contact_potential_eV": -0.51}, "standard_errors": {}, "definitions": {"work_of_separation_J_per_m2": "The energy to part the interface into two relaxed slabs, with the film still strained.", "shortest_distance_across_A": "The shortest distance between an atom of the substrate and one of the film.", "contact_potential_eV": "The film's work function less the substrate's, on the bare faces that join."}, "search": ["the learned potential PET-MAD, with D3's dispersion, relaxed 32 placings, and has a work of separation of 4.30 J/m² for this one", "ZrRu ends, before relaxing and in one cell of its face, in ZrRu, ZrRu at 2.3 Å", "Ti₃B₄ ends, before relaxing and in one cell of its face, in Ti, B at 0.7 Å, B at 1.7 Å, Ti at 2.5 Å"], "other_endings": [], "bonding": "shortest distance across 2.48 Å (Ti–Ru, the film's atom first); contacts within 1.17 times their covalent radii and 0.7 Å of both atoms' shortest: Ti–Ru 6.7 per nm² at 2.48–2.49 Å, Ti–Zr 10.0 per nm² at 2.90–3.18 Å, B–Zr 3.3 per nm² at 2.91 Å", "structure": {"cell_A": [[3.254, 0.0, 0.0], [0.0, 9.204, 0.0], [0.0, 0.0, 38.4]], "symbols": "Zr Ru Zr Ru Zr Ru Zr Ru Zr Ru Zr Ru Zr Ru Zr Ru Zr Ru Zr Ru Ti B B Ti B B Ti Ti B B Ti B B Ti Ti B B Ti B B Ti Ti B B Ti B B Ti Ti B B Ti B B Ti Ti B B Ti B B Ti", "substrate_atoms": 20, "positions_from_the_learned_potential_A": [[0.01, 0.0, 7.48], [1.63, 2.3, 7.73], [0.01, 2.3, 9.8], [1.63, 9.2, 9.82], [0.0, 0.0, 12.14], [1.63, 2.3, 12.14], [3.25, 2.28, 14.44], [1.62, 0.0, 14.45], [3.25, 0.01, 16.87], [1.62, 2.29, 16.61], [0.01, 4.6, 7.48], [1.63, 6.9, 7.73], [0.01, 6.9, 9.8], [1.63, 4.6, 9.82], [0.0, 4.6, 12.14], [1.63, 6.9, 12.14], [0.0, 6.92, 14.44], [1.63, 4.6, 14.44], [3.25, 4.6, 16.75], [1.62, 6.92, 16.62], [3.24, 6.15, 30.92], [1.62, 7.69, 30.26], [1.62, 0.02, 29.33], [3.24, 7.69, 28.46], [1.62, 0.02, 27.56], [1.62, 7.69, 26.65], [3.24, 0.02, 25.93], [1.62, 7.69, 24.16], [3.24, 6.16, 23.44], [3.24, 7.7, 22.51], [1.62, 6.15, 21.66], [3.24, 7.7, 20.72], [3.24, 0.02, 19.78], [1.62, 7.58, 19.04], [3.24, 0.02, 30.92], [1.62, 1.55, 30.26], [1.62, 3.09, 29.33], [3.24, 1.55, 28.46], [1.62, 3.09, 27.56], [1.62, 1.55, 26.65], [3.24, 3.08, 25.93], [1.62, 1.55, 24.16], [3.24, 0.02, 23.42], [3.24, 1.54, 22.51], [1.62, 0.02, 21.59], [3.24, 1.55, 20.72], [3.24, 3.11, 19.94], [1.62, 1.66, 19.04], [3.24, 3.09, 30.92], [1.62, 4.62, 30.26], [1.62, 6.16, 29.33], [3.24, 4.62, 28.46], [1.62, 6.15, 27.56], [1.62, 4.62, 26.65], [3.24, 6.15, 25.93], [1.62, 4.62, 24.16], [3.24, 3.08, 23.44], [3.24, 4.62, 22.55], [1.62, 3.08, 21.66], [3.24, 4.62, 20.8], [3.24, 6.13, 19.95], [1.62, 4.62, 19.19]], "relaxed_positions_A": [[0.01, 0.0, 7.48], [1.63, 2.3, 7.73], [0.01, 2.3, 9.8], [1.63, 9.2, 9.82], [0.0, 0.0, 12.14], [1.63, 2.3, 12.14], [3.25, 2.3, 14.43], [1.63, 0.0, 14.43], [3.25, 0.01, 16.84], [1.62, 2.28, 16.62], [0.01, 4.6, 7.48], [1.63, 6.9, 7.73], [0.01, 6.9, 9.8], [1.63, 4.6, 9.82], [0.0, 4.6, 12.14], [1.63, 6.9, 12.14], [-0.0, 6.91, 14.43], [1.63, 4.6, 14.42], [3.25, 4.6, 16.79], [1.62, 6.93, 16.62], [3.25, 6.15, 30.91], [1.62, 7.68, 30.25], [1.62, 0.01, 29.32], [3.25, 7.68, 28.45], [1.62, 0.01, 27.56], [1.62, 7.68, 26.64], [3.25, 0.01, 25.93], [1.62, 7.68, 24.15], [3.25, 6.16, 23.43], [3.25, 7.69, 22.49], [1.62, 6.15, 21.64], [3.25, 7.69, 20.7], [3.25, 0.01, 19.75], [1.62, 7.56, 19.02], [3.25, 0.01, 30.91], [1.62, 1.55, 30.25], [1.62, 3.08, 29.32], [3.25, 1.55, 28.45], [1.62, 3.08, 27.56], [1.62, 1.55, 26.64], [3.25, 3.08, 25.93], [1.62, 1.55, 24.15], [3.25, 0.01, 23.41], [3.25, 1.54, 22.49], [1.62, 0.01, 21.57], [3.25, 1.54, 20.7], [3.25, 3.11, 19.92], [1.62, 1.67, 19.02], [3.25, 3.08, 30.91], [1.62, 4.62, 30.25], [1.62, 6.15, 29.32], [3.25, 4.62, 28.45], [1.62, 6.15, 27.56], [1.62, 4.61, 26.64], [3.25, 6.15, 25.93], [1.62, 4.61, 24.15], [3.25, 3.07, 23.43], [3.25, 4.61, 22.54], [1.62, 3.08, 21.64], [3.25, 4.61, 20.8], [3.25, 6.12, 19.92], [1.62, 4.62, 19.19]], "largest_force_eV_per_A": 0.017}, "run_times": ["structure search with the learned potential PET-MAD and D3 (62 atoms): 82 s on 16 vCPUs (AMD EPYC).", "r²SCAN+rVV10 relaxation of a slab in our DFT code, 3 runs (20 to 62 atoms): 40 to 118 s each on 16 vCPUs (Intel Xeon).", "r²SCAN+rVV10 single point of a slab in our DFT code, 3 runs (20 to 62 atoms): 28 to 74 s each on 16 vCPUs (AMD EPYC, Intel Xeon)."]}